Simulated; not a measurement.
{"formula": "Y6P5Se", "space_group": "C2/m", "property": "optical response and colour of a metal", "method": {"name": "r²SCAN", "program": "dft", "known_error": "In our tests on 21 metals, its reflectance near 633 nm missed the measured one by 4 percentage points in the median, but by 19 to 28 in copper, TiN and AuAl₂, and in an earlier test by 38 in VN."}, "notes": ["The spectrum is that of independent particles, without local fields or spin–orbit coupling. The free electrons' damping isn't calculated, but taken as 0.1 eV. The transitions between bands are smeared by 0.1 eV, and their lifetimes, which would smooth peaks and dips, are left out.", "A reflectance is a flat surface's at normal incidence, and the colour is that of its mirror reflection in daylight. They and ε are means over polarisations. The film is free-standing and has that mean ε, and the sunlight is AM1.5G. The sphere is far smaller than the wavelength, and a value for a range is a mean over photon energy.", "The lowest plasmon is taken as the first energy at which ε₁ rises through zero with an ε₂ under 2, or under 5 if that zero is sharp. The strongest peak of energy loss can lie far higher."], "structure": {"cell": {"a": 6.977, "b": 12.073, "c": 6.972, "beta": 109.53}, "sites": [["Y", "4i", 0.2425, 0, 0.7554], ["Y", "8j", 0.2436, 0.1713, 0.245], ["P", "2a", 0, 0, 0], ["P", "4g", 0, 0.3357, 0], ["P", "4h", 0, 0.1669, 0.5], ["Se", "2d", 0, 0.5, 0.5]], "relaxed_in": "r²SCAN", "starting_structure": "a calculated one from the Alexandria database"}, "values": {"unscreened_plasma_energy_of_free_electrons_eV": 3.45, "polarisation_of_plasmon_and_onset": "none, as they are those of the mean ε", "lowest_plasmon_eV": 1.05, "interband_onset_eV": null, "width_of_clear_window_above_plasmon_eV": 0.55, "reflectance_percent": {"450 nm": 34, "550 nm": 34, "633 nm": 33, "650 nm": 33}, "permittivity_at_633_nm": {"ε1": 10, "ε2": 7.0}, "interband_ε2": {"0.5 eV": 0.34, "0.75 eV": 0.11, "1 eV": 0.05, "1.25 eV": 0.03, "1.5 eV": 0.21, "2 eV": 6.9, "3 eV": 8.5, "5 eV": 8.7}, "colour_CIELAB": {"L*": 65, "a*": -1, "b*": 0, "C*": 1}, "sunlight_absorbed_by_an_opaque_piece_percent": 64, "daylight_through_a_10_nm_film_percent": 44, "width_of_hyperbolic_range_eV": 0.0, "absorption_of_a_small_sphere_in_water_um2_per_um3": {"400 to 700 nm": 10, "700 to 1350 nm": 7.2}, "mean_interband_ε2_from_800_to_2500_nm": 0.11}, "ground_state": {"method": "r²SCAN", "program": "dft", "energy_above_hull_meV_per_atom": 0, "magnetic_order": "none"}, "notes_on_the_results": {"notes": ["With the transitions between bands, the lowest plasmon lies at 1.05 eV, where the mean ε₁ rises through zero and ε₂, with the free electrons' part, is 1.1.", "Up to 8 eV, the mean ε₂ of the transitions between bands has a local peak of 9.2 at 4.6 eV. It is already over 1 at 0.3 eV, the lowest energy that is looked at, so no onset is given. But it falls under 1 higher up. Counting only energies below 5 eV, it stays there longest from 0.37 eV, and that stretch ends at 1.60 eV. It stays under 1 from the plasmon up to 1.60 eV, which is a clear window of 0.55 eV.", "Between 0.5 and 5 eV, a small sphere of it in water absorbs with its most prominent peak at 0.93 eV, where its cross-section for each volume is 65 μm² per μm³ and ε is −3.5 + 1.5i. The sphere's plasmon needs ε₁ near −3.5 and a small ε₂."]}, "run_times": {"this_property": ["r²SCAN single point with independent-particle optics (12 atoms, 240 k-points, 164 bands, k·p interpolation between the k-points): 63 s on 16 vCPUs (AMD EPYC)."]}}